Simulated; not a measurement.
{"formula": "Ca(IO3)2·H2O", "space_group": "P2_1/c", "property": "orbital make-up of the electronic states", "method": {"name": "r²SCAN, with Löwdin's projections of the states", "program": "our DFT code", "known_error": "In our tests on 61 crystals, our DFT code and VASP agreed within 0.05 eV on a centre and 1 point on a share nine times in ten, but another choice of orbitals often changes a share by 10 to 60% of itself, and typically moves a centre by 0.1 eV, or by 0.3 for an early metal's d and 0.7 for a metal's p."}, "notes": ["Our DFT code projects the states on free atoms' orbitals, made orthogonal by Löwdin's method, and our own script averages over energy, so counts and shares are approximate.", "A shell's centre is the mean energy of the middle 80% of its filled states, over all its element's atoms, and its marks are the means around their 10% and 90% points. Its count includes its share of the bonds, so a formally empty shell has one too.", "What a shell has below the lowest energy that is counted, as in the 2s bands of N, O and F, is left out, so its count can be short.", "Energies are from the valence-band top, and states are counted down to −12 eV. A shell may have gaps between its marks, so its centre is a mean and needn't be a level. Weight in a distant band can pull a mark far out, and the centre too.", "The shares of the highest filled and the lowest empty state are means over any states that are degenerate with them. Those within 0.3 eV can differ, since a flatter band nearby can outweigh that state.", "The rest of the states lies in shells that aren't named, such as most elements' outer s, or in no orbital, as between the atoms. Most metals' empty p shells aren't projected on, so their neighbours' counts and shares take in part of that weight.", "The empty d shell of Ca is projected on for the shares, and not for the counts.", "The d shell of Ca is wide enough to take in part of the neighbours' states, so its weight in the filled states can be too high.", "These states are calculated without spin–orbit coupling, which would split I 5p.", "The remaining notes are on the crystal's structure and ground state.", "The gap in r²SCAN is typically 20 to 30% too narrow, by our tests."], "structure": {"cell": {"a": 8.448, "b": 10.016, "c": 7.552, "beta": 95.05}, "sites": [["Ca", "4e", 0.2127, 0.007, 0.1657], ["H", "4e", 0.2167, 0.0816, 0.785], ["H", "4e", 0.3731, -0.0013, 0.8305], ["I", "4e", 0.0279, 0.6892, 0.0441], ["I", "4e", 0.4874, 0.685, 0.0527], ["O", "4e", 0.0056, 0.6003, 0.8323], ["O", "4e", 0.0206, 0.6407, 0.4592], ["O", "4e", 0.1705, 0.1707, 0.3917], ["O", "4e", 0.3033, 0.0658, 0.8762], ["O", "4e", 0.3382, 0.5624, 0.9775], ["O", "4e", 0.3516, 0.6871, 0.613], ["O", "4e", 0.4633, 0.1208, 0.2237]], "relaxed_in": "r²SCAN", "starting_structure": "a measured one from the Crystallography Open Database"}, "values": {"filled_shells": {"H 1s": {"electrons_per_atom": 0.4, "centre_eV": -6.61, "lower_mark_eV": -7.2, "upper_mark_eV": -3.4}, "I 5p": {"electrons_per_atom": 2.2, "centre_eV": -4.84, "lower_mark_eV": -6.8, "upper_mark_eV": -2.4}, "O 2p": {"electrons_per_atom": 5.0, "centre_eV": -2.25, "lower_mark_eV": -5.7, "upper_mark_eV": -0.5}}, "shares_within_0.3_eV_of_the_valence_band_top_percent": {"O 2p": 85, "I 5p": 5, "the rest": 9}, "shares_within_0.3_eV_of_the_conduction_band_bottom_percent": {"I 5p": 51, "O 2p": 29, "Ca 3d": 3, "the rest": 17}, "shares_of_the_highest_filled_state_percent": {"O 2p": 84, "I 5p": 5, "the rest": 10}, "shares_of_the_lowest_empty_state_percent": {"I 5p": 51, "O 2p": 30, "Ca 3d": 2, "the rest": 17}}, "ground_state": {"method": "r²SCAN", "program": "our DFT code", "energy_above_hull_meV_per_atom": 3, "magnetic_order": "none"}, "run_times": {"this_property": ["Our DFT code, r²SCAN single point with density of states, 2 runs (48 atoms, 36 k-points, 336-point k-mesh for the density of states): 2.0 to 2.2 min each on 16 vCPUs (AMD EPYC).", "Of these, the runs added for the analysis of the shells (methods run: r²SCAN) used 33 vCPU-minutes.", "Of these, the runs added for the analysis of the band edges (methods run: r²SCAN) used 36 vCPU-minutes.", "A calculation may also rest on runs that weren't added for it."]}}